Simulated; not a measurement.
{"formula": "Yb2Ni12As7", "space_group": "P-6", "property": "plasma frequency and Fermi velocity", "method": {"name": "r²SCAN", "program": "The DFT code and BoltzTraP2 26.3.1", "known_error": "In our tests on 28 metals, its plasma frequencies missed the measured ones by 13% in the median and were mostly too high, most of all in the magnets Fe and FeSn, at 1.7 and 2.6 times the measured."}, "notes": ["BoltzTraP2 interpolated the bands from 612 irreducible k-points. The sums over the Fermi surface are at 300 K, without spin–orbit coupling. The plasma frequency is Drude's, unscreened. All electrons are taken to have one mean free path λ, which isn't calculated. Correlations that make electrons heavier are left out.", "The remaining notes are on the crystal's structure and ground state.", "r²SCAN binds trivalent Yb too weakly, by about 0.6 eV for each Yb atom beyond its usual error, and divalent YbCl₂ by 0.4, in our tests against measurement. It also puts Yb's filled 4f levels too high, which narrows the gap of a compound of divalent Yb or closes it."], "structure": {"cell": {"a": 9.312, "c": 3.772}, "sites": [["Yb", "1a", 0, 0, 0], ["Yb", "1d", "1/3", "2/3", 0.5], ["Ni", "3j", 0.1012, 0.3886, 0], ["Ni", "3j", 0.3878, 0.2084, 0], ["Ni", "3k", 0.0438, 0.7586, 0.5], ["Ni", "3k", 0.5503, 0.1229, 0.5], ["As", "1e", "2/3", "1/3", 0], ["As", "3j", 0.0745, 0.623, 0], ["As", "3k", 0.2589, 0.0364, 0.5]], "relaxed_in": "r²SCAN", "starting_structure": "a calculated one from the Materials Project"}, "values": {"plasma_frequency_eV": 2.36, "rms_fermi_velocity_1e5_m_per_s": 1.89, "resistivity_times_mean_free_path_1e-16_ohm_m2": 18.1, "lowest_plasma_frequency_eV": 1.75, "highest_plasma_frequency_eV": 3.25, "resistivity_times_mean_free_path_along_best_axis_1e-16_ohm_m2": 10.3, "resistivity_times_mean_free_path_along_worst_axis_1e-16_ohm_m2": 28.9}, "ground_state": {"method": "r²SCAN", "program": "dft", "energy_above_hull_meV_per_atom": 0, "magnetic_order": "none"}, "notes_on_the_results": {"notes": ["The plasma frequency is 1.75 eV in the ab plane and 3.25 along c, with a root mean square of 2.36. On their own k-mesh, these sums have 0.81 states per eV and atom at the Fermi level.", "The resistivity times λ is 28.9 × 10⁻¹⁶ Ω m² in the ab plane and 10.3 along c, with a harmonic mean of 18.1."]}, "run_times": {"this_property": ["r²SCAN single point with band energies, 8 runs (21 atoms, 275 k-points): from 20 s (bands at 35 k-points) to 2.0 min (bands at 320 k-points) on 16 vCPUs (AMD EPYC), summing to 11 min.", "BoltzTraP2, band interpolation and Boltzmann transport, 4 runs (21 atoms, 23 bands): from 6 s (35 irreducible k-points) to 8 s (612 irreducible k-points) on 4 vCPUs (Intel Xeon), summing to 27 s.", "Together these used 2.9 vCPU-hours."]}}